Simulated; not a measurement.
{"formula": "Rb2CuCoBr6", "space_group": "P-1", "property": "relaxed structure and formation energy", "method": {"name": "r²SCAN+U+rVV10 (U = 2.3 eV on Co)", "program": "dft", "known_error": "On oxides and halides with a U in our tests, it missed measured formation enthalpies by 0.03 eV per atom and volumes by 2% on average. Its competing phases and elements may have used any of our builds. Put on one zero, their energies agreed within 0.13 meV per atom in nine of ten, but about one magnetic run in fifty ended in another state."}, "notes": ["A learned potential took the relaxation's first steps, and DFT finished it. No distortion of lower symmetry was looked for, except any that an order of spins or orbitals brings, so the crystal may be unstable against one.", "The hull is built from a list of measured and predicted phases of these elements, in the same method. Most of those were relaxed by a learned potential and then loosely by DFT, which in a few left the potential's cell as it was.", "The energies of the metals with a U, and of O₂, F₂ and Cl₂, each have a shift that is fitted to measured formation enthalpies.", "A label such as Br1 counts that element's sites, in the structure's order.", "The crystal's structure is within 0.1 Å of space group I4/m.", "The formation energy is relative to bcc Rb, fcc Cu, Co's fitted energy and solid Br₂.", "Our list of phases has no other structure of this formula, so none was compared.", "r²SCAN binds monovalent Cu in halides too weakly against divalent Cu and the metal, by 0.3 to 0.5 eV for each Cu atom in our tests against measurement. So it makes the real CuCl, CuBr and CuI unstable, and halides with less Cu too stable.", "r²SCAN+U+rVV10 can choose the wrong magnetic order, or give one to a crystal that really has none.", "With a U, an order of the d orbitals can distort a crystal far more than it really does."], "caution": "Some of these results are doubtful; see the notes after them.", "structure": {"cell": {"a": 7.093, "b": 7.119, "c": 7.47, "alpha": 118.34, "beta": 117.93, "gamma": 90.09}, "sites": [["Rb", "2i", 0.25, 0.7489, 0.4996], ["Cu", "1a", 0, 0, 0], ["Co", "1e", 0.5, 0.5, 0], ["Br", "2i", 0.1937, 0.7167, 0.9958], ["Br", "2i", 0.2765, 0.2743, 0.5529], ["Br", "2i", 0.2838, 0.1959, 0.0014]], "relaxed_in": "r²SCAN+U+rVV10 (U = 2.3 eV on Co)", "before_relaxation": {"source": "a calculated one from the Alexandria database", "space_group": "I4/mmm", "cell": {"a": 7.526, "c": 10.476}, "sites": [["Rb", "4d", 0, 0.5, 0.25], ["Cu", "2a", 0, 0, 0], ["Co", "2b", 0, 0, 0.5], ["Br", "4e", 0, 0, 0.225], ["Br", "8h", 0.2723, 0.2723, 0]]}}, "values": {"formation_energy_eV_per_atom": -1.118, "energy_above_hull_meV_per_atom": 30, "band_gap_eV": 0.54, "gap_is_direct": false, "least_direct_gap_eV": 0.77, "density_g_per_cm3": 4.57, "volume_Å3_per_atom": 28.09, "magnetic_order": "ferrimagnetic", "kind_of_order_is_decided_in_this_method": false, "net_moment_μB_per_formula_unit": 2.0, "dimensions_of_bonding": 3, "is_polar": false, "nearest_neighbours_Å": {"Cu–Br": 2.44, "Co–Br": 2.49, "Rb–Br": 3.46}, "neighbours": {"Rb": "12 Br (8 at 3.46 to 3.58 and 4 at 4.02 to 4.08 Å) [distorted RbBr₁₂ cuboctahedron]", "Cu": "6 Br (4 at 2.44 and 2 at 3.08 Å) [CuBr₆ octahedron, uneven bonds]", "Co": "6 Br (2 at 2.49 and 4 at 2.66 Å) [CoBr₆ octahedron]", "Br1": "1 Cu at 2.44 Å, 1 Co at 2.66 Å (Cu–Br–Co 161°) and 4 Rb (2 at 3.46 to 3.49 and 2 at 4.02 to 4.08 Å)", "Br2": "1 Co at 2.49 Å, 1 Cu at 3.08 Å (Co–Br–Cu 179°) and 4 Rb (3 at 3.56 and 1 at 3.58 Å)", "Br3": "1 Cu at 2.44 Å, 1 Co at 2.66 Å (Cu–Br–Co 160°) and 4 Rb (2 at 3.47, 1 at 4.04 and 1 at 4.08 Å)"}, "lowest_mixture_of_other_formulas": [{"formula": "RbCuBr3", "space_group": "I4/mcm", "share_of_atoms": 0.5, "formation_energy_eV_per_atom": -1.071, "structure_is_from": "OQMD"}, {"formula": "Rb2CoBr4", "space_group": "P2_1/m", "share_of_atoms": 0.35, "formation_energy_eV_per_atom": -1.459, "structure_is_by_analogy": true}, {"formula": "CoBr2", "space_group": "P-3m1", "share_of_atoms": 0.15, "formation_energy_eV_per_atom": -0.68}], "energy_above_that_mixture_meV_per_atom": 30}, "notes_on_the_results": {"notes": ["The crystal's relaxation moved far from the starting structure.", "The crystal's relaxation began in space group I4/mmm with 10 atoms in the primitive cell, and didn't keep that symmetry.", "Through its 6 Br, Cu shares corners with 6 Co. Through its 6 Br, Co shares corners with 6 Cu. That count leaves out Rb.", "The magnetic order is undecided, since the lowest states are too close to rank with confidence.", "The gap depends on the order: in r²SCAN+U+rVV10 and on the same k-points, another state, with opposed spins and no net moment, has a gap that is 0.23 eV wider.", "Occupations of the d shells' natural orbitals, out of 1 for each spin, with U = 2.3 eV on Co: Co, majority 1.00 × 3, 0.99, 0.98 and minority 1.00, 0.99, 0.20, 0.12, 0.04.", "The electrons with a U may settle in several states, and this is the lowest that a search found in this cell. The orbitals with a U have less symmetry than the starting structure, and the atoms were free to follow.", "The band gap is indirect, from Γ to a point near k = (−0.5, 0.01, 0.29). Both edges of the gap belong to the majority spin. The least direct gap within one spin lies at a point near k = (0.01, 0.41, −0.19). Here k is in the reciprocal axes of the conventional cell.", "The crystal has moments on Cu, which has no U, and in our tests on such compounds the gap in r²SCAN+U+rVV10 was typically a third of HSE06's."]}, "run_times": {"relaxation_and_ground_state": ["The learned potential PET-OMat, first guess at the structure, which DFT may not use (10 atoms): 7 s on 4 vCPUs (AMD EPYC).", "r²SCAN+U+rVV10 single point (10 atoms, 3×3×3 k-mesh, spin-polarised): 34 s on 4 vCPUs (Intel Xeon).", "r²SCAN+U+rVV10 single point, 8 runs (spin-polarised, light settings): from 15 s (10 atoms, 4×4×4 k-mesh) to 92 s (40 atoms, 16 k-points) on 16 vCPUs (Intel Xeon), summing to 6.6 min.", "r²SCAN+U+rVV10 search for the lowest filling of the orbitals, 4 runs (10 atoms, spin-polarised, light settings): from 22 s (12 k-points) to 4.2 min (2×2×2 k-mesh) on 4 vCPUs (Intel Xeon), summing to 9.8 min.", "r²SCAN+U+rVV10 single point, 10 runs (10 atoms): from 11 s (5×5×5 k-mesh, light settings) to 22 s (45 k-points, spin-polarised) on 4 vCPUs (Intel Xeon), summing to 2.5 min.", "r²SCAN+U+rVV10 single point, 30 runs (spin-polarised): from 6 s (10 atoms, 128 k-points, light settings) to 48 s (40 atoms, 16 k-points, light settings) on 16 vCPUs, summing to 12 min.", "r²SCAN+U+rVV10 relaxation, 14 runs (spin-polarised): from 20 s (10 atoms, 384 k-points, 2 steps) to 4.7 min (40 atoms, 96 k-points, 3 steps) on 16 vCPUs, summing to 17 min.", "r²SCAN+U+rVV10 single point with band energies, 2 runs (10 atoms, 180 k-points, spin-polarised): 26 s (bands at 67 k-points) and 47 s (bands at 260 k-points) on 16 vCPUs (Intel Xeon).", "Together these used 11 vCPU-hours."]}}